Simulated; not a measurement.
{"formula": "La2NiAl10", "space_group": "I4/mmm", "property": "relaxed structure and formation energy", "method": {"name": "r²SCAN", "program": "dft", "known_error": "On alloys and other crystals with few anions or none in our tests, it missed measured formation enthalpies by 0.05 eV per atom and volumes by 1.5% on average. Its competing phases and elements may have used any of our builds. Put on one zero, their energies agreed within 0.13 meV per atom in nine of ten, but about one magnetic run in fifty ended in another state."}, "notes": ["A learned potential took the relaxation's first steps, and DFT finished it. No distortion of lower symmetry was looked for, except any that an order of spins or orbitals brings, so the crystal may be unstable against one.", "The hull is built from a list of measured and predicted phases of these elements, in the same method. Most of those were relaxed by a learned potential and then loosely by DFT, which in a few left the potential's cell as it was.", "In our tests the cohesive energies of 22 transition metals missed by 0.4 eV per atom on average, and a compound carries its elements' errors in proportion.", "The states at the Fermi level are averaged over about 0.1 eV.", "A label such as Al1 counts that element's sites, in the structure's order.", "The formation energy is relative to double hcp La, ferromagnetic fcc Ni and fcc Al.", "Our list of phases has no other structure of this formula, so none was compared."], "values": {"formation_energy_eV_per_atom": -0.425, "energy_above_hull_meV_per_atom": 5, "cohesive_energy_eV_per_atom": 4.15, "band_gap_eV": 0.0, "states_at_fermi_level_per_eV_per_atom": 0.26, "unenhanced_sommerfeld_coefficient_mJ_per_K2_per_mol_of_atoms": 0.61, "density_g_per_cm3": 3.95, "volume_Å3_per_atom": 19.61, "magnetic_order": "none", "dimensions_of_bonding": 3, "is_polar": false, "nearest_neighbours_Å": {"Al–Al": 2.52, "Ni–Al": 2.52, "La–Al": 3.26}, "neighbours": {"La": "16 Al at 3.26 to 3.59 Å", "Ni": "8 Al at 2.52 Å [cube]", "Al1": "8 Al (4 at 2.63 and 4 at 3.05 Å) and 4 La at 3.59 Å [distorted cuboctahedron]", "Al2": "5 Al (1 at 2.52 and 4 at 2.63 Å) and 4 La at 3.34 Å", "Al3": "5 Al (1 at 2.52 and 4 at 2.65 Å) and 4 La at 3.26 Å", "Al4": "2 Ni at 2.52 Å, 7 Al (1 at 2.60, 2 at 2.65 and 4 at 3.05 Å) and 2 La at 3.45 Å"}, "shortest_distances_of_other_pairs_Å": {"La–Ni": 4.0}, "lowest_mixture_of_other_formulas": [{"formula": "LaNiAl6", "space_group": "P4/mmm", "share_of_atoms": 0.615, "formation_energy_eV_per_atom": -0.458, "structure_is_from": "Alexandria"}, {"formula": "La3Al11", "space_group": "Immm", "share_of_atoms": 0.359, "formation_energy_eV_per_atom": -0.414, "structure_is_from": "the Materials Project"}, {"formula": "Al", "share_of_atoms": 0.026}], "energy_above_that_mixture_meV_per_atom": 5}, "structure": {"cell": {"a": 4.308, "c": 27.472}, "sites": [["La", "4e", 0, 0, 0.1454], ["Ni", "2a", 0, 0, 0], ["Al", "4d", 0, 0.5, 0.25], ["Al", "4e", 0, 0, 0.3047], ["Al", "4e", 0, 0, 0.3963], ["Al", "8g", 0, 0.5, 0.0473]], "relaxed_in": "r²SCAN", "before_relaxation": {"source": "a calculated one, made by putting other elements into a structure from the Materials Project or the Crystallography Open Database and relaxing it with the learned potential PET-OMat", "space_group": "I4/mmm", "cell": {"a": 4.294, "c": 27.936}, "sites": [["La", "4e", 0, 0, 0.1441], ["Ni", "2a", 0, 0, 0], ["Al", "4d", 0, 0.5, 0.25], ["Al", "4e", 0, 0, 0.3057], ["Al", "4e", 0, 0, 0.3966], ["Al", "8g", 0, 0.5, 0.0469]]}}, "notes_on_the_results": {"notes": ["The relaxed crystal is itself among the listed phases, one built by analogy with a form of La₂NiGa₁₀.", "No lower state came from starting with parallel or opposed spins."]}, "run_times": {"relaxation_and_ground_state": ["The learned potential PET-OMat, first guess at the structure, which DFT may not use (13 atoms): 11 s on 4 vCPUs (AMD EPYC).", "r²SCAN single point, 7 runs (13 atoms): from 9 s (128 k-points, light settings) to 19 s (128 k-points, spin-polarised, light settings) on 4 vCPUs (AMD EPYC), summing to 93 s.", "r²SCAN single point, 4 runs (26 atoms, spin-polarised, light settings): from 11 s (64 k-points) to 18 s (100 k-points) on 16 vCPUs (AMD EPYC), summing to 54 s.", "r²SCAN relaxation (13 atoms, 144 k-points, 5 steps): 10 s on 16 vCPUs (AMD EPYC).", "r²SCAN single point with band energies (13 atoms, 243 k-points, bands at 127 k-points): 9 s on 16 vCPUs (AMD EPYC).", "Together these used 26 vCPU-minutes."]}}